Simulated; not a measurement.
{"formula": "CsAlF4", "space_group": "P-62m", "property": "large polarons", "method": {"name": "r²SCAN, by Fröhlich's model and Feynman's solution of it, from the band masses, the Born charges and the vibrations at Γ", "program": "dft", "known_error": "In our tests on six simple semiconductors and halides, the electrons' coupling lay within 20% of the value that follows from measurements in five (listed by Devreese, arXiv:cond-mat/0004497) and was half of it in CuCl (whose measured phonon we took from memory), and holes, edges of d or f bands and compounds of Pb, Bi or Po weren't tested."}, "notes": ["Masses are in electron masses, at the polar phonons' energy from each band edge, and α is the Fröhlich coupling. The model leaves out short-range forces, which can trap a carrier whatever its α.", "The remaining notes are on the crystal's structure and ground state.", "The gap of a halide in r²SCAN is typically 25 to 35% too narrow, by our tests."], "caution": "Some of these results are doubtful; see the notes after them.", "values": {"electron_frohlich_coupling": 4.87, "electron_polaron_binding_meV": 198, "electron_polaron_mass_m_e": 2.1, "hole_frohlich_coupling": null, "hole_polaron_binding_meV": null, "hole_polaron_mass_m_e": null, "mean_longitudinal_polar_phonon_meV": 38}, "structure": {"cell": {"a": 9.467, "c": 3.717}, "sites": [["Cs", "3f", 0.4305, 0, 0], ["Al", "3g", 0.7828, 0, 0.5], ["F", "3f", 0.7908, 0, 0], ["F", "3g", 0.1546, 0, 0.5], ["F", "6k", 0.1572, 0.7357, 0.5]], "relaxed_in": "r²SCAN", "starting_structure": "a measured one from the Crystallography Open Database"}, "ground_state": {"method": "r²SCAN", "program": "dft", "energy_above_hull_meV_per_atom": 0, "magnetic_order": "none"}, "notes_on_the_results": {"notes": ["ε∞ is 2.08 and ε₀ is 6.09, and 1/ε∞ − 1/ε₀, as a mean over directions, is 0.316. The longitudinal polar modes that screen most lie between 14 and 90 meV. One mean stands for them only roughly.", "Electrons, at Γ: the conductivity mass is 0.56, and α uses ⟨√m⟩² = 0.57. Summed over the polar modes, α is 4.87, and with a mean phonon of 38 meV the length √(ħ/2mω) is 13.4 Å. The polaron is bound by 198 meV, and its mass is 2.1.", "Holes, at K: the conductivity mass is 14, and α uses ⟨√m⟩² = 18. Summed over the polar modes, α is 27.30, and with a mean phonon of 37 meV the length √(ħ/2mω) is 2.4 Å. The polaron is bound by 3020 meV, and its mass is 360000. With the band's anisotropy, the coupling is taken to add to the polaron's mass as α = 34.29 would in a round band. By direction and band, the masses run from about 5.8 to 41 or more, so one mass stands for them only roughly. The polaron's binding and mass are unsure, since so strongly coupled a carrier may well trap itself and hop, which a large polaron's model doesn't describe. None of these numbers for the holes counts as a value, since in r²SCAN another valley at L, or a flat stretch of the band, lies within 0.05 eV of their edge, and the model leaves that out."]}, "run_times": {"this_property": ["r²SCAN DFPT Γ-point phonons, permittivity and Born charges with their ground state (18 atoms, 54 k-points, further k-points of its own for the field's response): 38 s on 16 vCPUs (AMD EPYC).", "r²SCAN single point with band energies, 2 runs (18 atoms, 54 k-points): 10 s (bands at 42 k-points) and 12 s (bands at 57 k-points) on 16 vCPUs (AMD EPYC).", "r²SCAN single point with band energies, 4 runs (18 atoms, 54 k-points): from 12 s (bands at 1 k-point) to 33 s (bands at 29 k-points) on 4 vCPUs, summing to 92 s.", "Together these used 22 vCPU-minutes."]}}